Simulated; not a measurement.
{"formula": "C13H9ClN2O2", "space_group": "P2_1", "property": "effective masses", "method": {"name": "r²SCAN+rVV10 without spin–orbit coupling or phonons, as the bare bands' conductivity masses, averaged over each edge's carriers at 300 K", "program": "The DFT code and BoltzTraP2 26.3.1"}, "notes": ["A carrier's mass is the harmonic mean over directions.", "The distance to the next band is the least at one k-point, among the states within 0.1 eV of the edge.", "A density-of-states mass gives the effective density of states at 300 K, and can lie under the conductivity mass where a band isn't parabolic.", "Values are capped at 50 mₑ. A heavier mass is only rough, and the interpolation's noise can make it far too light.", "Coordinates of k are in the reciprocal axes of the conventional cell.", "The remaining notes are on the crystal's structure and ground state.", "In a crystal of molecules, the gap in r²SCAN+rVV10 was typically 35 to 45% narrower than by G₀W₀ in our tests."], "caution": "Some of these results are doubtful; see the notes after them.", "values": {"electron_mass_mₑ": 7.6, "electron_masses_by_direction_mₑ": {"along b": 5.2, "at 3° from a": 6.4, "at 3° from the normal to the ab plane": 24}, "electron_density_of_states_mass_mₑ": 5.1, "effective_density_of_conduction_states_at_300_K_per_cm3": 2.9e+20, "conduction_bottom_at": "zone-boundary point k = (0.5, 0, −0.5)", "distance_to_the_next_conduction_band_eV": 0.0, "hole_mass_mₑ": 7.1, "hole_masses_by_direction_mₑ": {"along b": 3.6, "along a": 7.1, "normal to the ab plane": "over 50"}, "hole_density_of_states_mass_mₑ": 12, "effective_density_of_valence_states_at_300_K_per_cm3": 1.1e+21, "valence_top_at": "near k = (0.37, 0.12, −0.16)", "distance_to_the_next_valence_band_eV": 0.0}, "structure": {"cell": {"a": 3.698, "b": 5.716, "c": 25.142, "beta": 93.63}, "sites": [["C", "2a", 0.0412, 0, 0.1242], ["C", "2a", 0.0957, 0.9296, 0.1773], ["C", "2a", 0.1421, 0.856, 0.0833], ["C", "2a", 0.0841, 0.6077, 0.6464], ["C", "2a", 0.0977, 0.6775, 0.6994], ["C", "2a", 0.2522, 0.7115, 0.1891], ["C", "2a", 0.2224, 0.6712, 0.553], ["C", "2a", 0.2202, 0.7524, 0.6074], ["C", "2a", 0.2981, 0.6407, 0.0961], ["C", "2a", 0.2386, 0.9, 0.7131], ["C", "2a", 0.3548, 0.5664, 0.1488], ["C", "2a", 0.366, 0.9741, 0.6222], ["C", "2a", 0.3702, 0.0459, 0.6755], ["H", "2a", -0.0284, 0.4382, 0.635], ["H", "2a", 0.0833, 0.6681, 0.8849], ["H", "2a", 0.0986, 0.9096, 0.0421], ["H", "2a", 0.1016, 0.4977, 0.5445], ["H", "2a", 0.2885, 0.6585, 0.2303], ["H", "2a", 0.2396, 0.9529, 0.7544], ["H", "2a", 0.4778, 0.3979, 0.158], ["H", "2a", 0.5163, 0.5469, 0.4485], ["H", "2a", 0.5172, 0.7159, 0.3137], ["O", "2a", 0.3546, 0.7841, 0.5171], ["O", "2a", 0.4996, 0.62, 0.4128], ["N", "2a", -0.0281, 0.5198, 0.7367], ["N", "2a", 0.0204, 0.5868, 0.7845], ["Cl", "2a", 0.425, 0.4586, 0.0453]], "relaxed_in": "r²SCAN+rVV10", "starting_structure": "a measured one from the Crystallography Open Database"}, "ground_state": {"method": "r²SCAN+rVV10", "program": "dft", "energy_above_hull_meV_per_atom": 337, "magnetic_order": "none"}, "notes_on_the_results": {"notes": ["The valence band comes within 0.02 eV of its top at the zone-boundary point k = (0.5, 0, −0.5) too.", "Holes, whose edge lies at a point near k = (0.37, 0.12, −0.16): 3.60 mₑ along b, 7.10 along a and over 610 normal to the ab plane, with a harmonic mean of 7.14. Their band comes within 0.02 eV of that edge at the zone-boundary point k = (0.5, 0, −0.5), where the gap counts as direct. Their density-of-states mass, with all bands and valleys, is 12.2 mₑ. At the edge's own wavevector, the next band lies 0.12 eV lower. Among the states within 0.1 eV of the edge, that vertical distance falls to zero.", "HSE06 puts the valence top at zone-boundary point k = (0.5, 0.5, −0.5), so the holes' masses may differ from these.", "The remaining notes are on the crystal's structure and ground state.", "Its volume ends 7% smaller than in the measured structure from which it began. The calculation leaves out thermal and zero-point expansion."], "on_the_method": {"known_error": "We have no test on crystals of molecules or on bands as narrow as its electrons' and holes', whose masses depend strongly on the functional, and whose real carriers often hop as small polarons."}}, "run_times": {"this_property": ["r²SCAN+rVV10 single point with band energies, 7 runs (54 atoms, 24 k-points): from 9 s (bands at 1 k-point) to 2.4 min (bands at 320 k-points) on 16 vCPUs (Intel Xeon), summing to 7.6 min.", "BoltzTraP2, band interpolation and Boltzmann transport (54 atoms, 8 bands, 603 irreducible k-points): 20 s on 4 vCPUs (AMD EPYC).", "Together these used 2.0 vCPU-hours."]}}